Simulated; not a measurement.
{"formula": "SrCaPb2Cl8", "space_group": "P2/m", "property": "band gap", "method": {"name": "HSE06, without phonons or spin–orbit coupling, but for the values that name the coupling", "program": "dft", "known_error": "In our tests on ten halides of Tl or Pb, HSE06 without spin–orbit coupling missed the measured gap by 0.3 eV on average, either way."}, "notes": ["The change that spin–orbit coupling makes to the gap is from HSE06 made self-consistent with it.", "In our tests on five halides of Tl or Pb, HSE06's gap with the coupling was 0.4 to 1.0 eV narrower than the measured one.", "Coordinates of k are in the reciprocal axes of the conventional cell."], "values": {"band_gap_eV": 4.5, "gap_type": "direct", "valence_top_at": "zone-boundary point k = (0.5, 0, 0)", "conduction_bottom_at": "zone-boundary point k = (0.5, 0, 0)", "least_direct_gap_eV": 4.5, "band_gap_with_spin_orbit_eV": 3.9, "least_direct_gap_with_spin_orbit_eV": 3.9}, "structure": {"cell": {"a": 6.468, "b": 8.672, "c": 6.531, "beta": 90.12}, "sites": [["Sr", "1a", 0, 0, 0], ["Ca", "1b", 0, 0.5, 0], ["Pb", "2l", 0.5, 0.2557, 0.5], ["Cl", "2m", 0.2512, 0, 0.6387], ["Cl", "2n", 0.2408, 0.5, 0.6553], ["Cl", "4o", 0.2404, 0.2616, 0.1402]], "relaxed_in": "r²SCAN+rVV10", "starting_structure": "a calculated one from the Alexandria database"}, "ground_state": {"method": "r²SCAN+rVV10", "program": "dft", "energy_above_hull_meV_per_atom": 64, "band_gap_eV": 3.91, "band_gap_with_spin_orbit_eV": 3.31, "magnetic_order": "none"}, "run_times": {"this_property": ["HSE06 single point with band energies, 2 runs (12 atoms): 17 s (16 k-points, bands at 4 k-points) and 22 s (12 k-points, bands at 1 k-point) on 16 vCPUs (Intel Xeon).", "HSE06+SOC single point with band energies (12 atoms, 12 k-points, bands at 1 k-point): 37 s on 16 vCPUs (Intel Xeon).", "Together these used 20 vCPU-minutes."]}}